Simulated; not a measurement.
{"reaction": "SiH2(NEt2)2 + H2O → SiH(NEt2)2(OH) + H2", "what": "Exchange of H in bis(diethylamino)silane (BDEAS) with H2O, in the gas", "ligands": {"NEt2": "diethylamido", "OH": "hydroxo"}, "about": "Each species is calculated as one uncharged molecule in vacuum, in its lowest form found, whatever its form in a real solid, liquid or vapour. Molecules are chosen to fill series, and some have never been made.", "series": ["Exchange of H in SiH2Z2 with H2O, in the gas", "Exchange of H in SiH2(NEt2)2 with a co-reactant, in the gas"], "method": {"program": "The DFT code, in Gaussian basis sets, with all electrons and scalar relativity (X2C).", "structures": "Shapes, conformers and spins were searched with the learned potential OrbMol-v2. The lowest few of each spin were then relaxed in PBE0-D3(BJ), which also gave the harmonic vibrations. That used x2c-TZVPPall on C and H, and the energies' basis on other atoms.", "energies": "Single points on those structures, each with a search for lower electronic states, in x2c-TZVPPall (quadruple zeta from K on) with added diffuse functions, and with no counterpoise correction. Open shells are unrestricted, and so is a singlet where that lowers it. Each species has the spin that is lowest in ωB97M-V, which is the main method. ωB97M(2) is a double hybrid.", "CCSD(T)": "On restricted Hartree–Fock orbitals, in x2c-TZVPPall, plus MP2's change on going to x2c-QZVPPall with added diffuse functions. Hf to Hg instead have cc-pwCVTZ-PP and cc-pwCVQZ-PP, with core potentials. The valence is correlated, with any shells just under it, and the rest is frozen. It isn't extrapolated to a complete basis.", "thermal_terms": "An ideal gas at 1 bar, of rigid rotors with PBE0-D3(BJ)'s unscaled harmonic vibrations. The entropy of modes under about 100 cm⁻¹ is damped by Grimme's formula. Only one conformer counts, so entropies and free energies of floppy molecules are rough. All the methods share these terms, and the spin–orbit shift.", "charges_and_bond_orders": "Intrinsic charges and spin populations come from the DFT code's own form of intrinsic atomic orbitals, and bond orders are Wiberg–Mayer indices in similar orbitals.", "spin_orbit_coupling": "Only degenerate radicals' first-order lowering is counted, from their PBE0 orbitals, or for a free atom from the DFT code's built-in PBE atom."}, "check_against_measurements": "On 30 measured exchange enthalpies (nearly all the mean, per ligand, of replacing all of a centre's halides, methyls or hydrides with HF or water), ωB97M-V is off by a mean of 5 kJ/mol (11%), and passes the marks that were set beforehand. Its changes between like molecules are 19% off, and 58 of the 58 clear ones have the right sign. The other methods' mean errors are PBE0-D3(BJ) 15% on 32, r²SCAN-D4 10% on 32, ωB97M(2) 9.7%, CCSD(T) 7.6%. Cases that the two ωB97M functionals were probably fitted to don't count for those.", "check_of_the_search": "Of 139 random reactions that were searched again, with 2.5 times the effort and other random starts, 0 of 263 species and 2 of 32 saddles came out over 4 kJ/mol lower. The largest fall in a barrier was 41 kJ/mol (13%). The reaction enthalpies moved by a mean of 0.1 kJ/mol (0.04%). That leaves out 1 whose repeat hadn't ended.", "products_less_reactants": {"enthalpy_at_298_K_kJ_per_mol": {"ωB97M-V": -102.9, "PBE0-D3(BJ)": -94.2, "r²SCAN-D4": -107.6, "ωB97M(2)": -101.5, "CCSD(T)": -103.6}, "agreement": "The 5 values agree on its sign. They span 13 kJ/mol, or 13% of ωB97M-V's.", "its_parts_kJ_per_mol": {"ωB97M-V electronic energy": -91.9, "spin–orbit shift": 0.0, "PBE0-D3(BJ) zero-point energy": -13.4, "heating to 298 K": 2.3}, "PBE0-D3(BJ)_entropy_at_298_K_J_per_mol_K": -34, "ωB97M-V_Gibbs_energy_at_1_bar_kJ_per_mol": {"298 K": -93, "500 K": -87, "700 K": -82}, "D3(BJ)_dispersion's_part_of_PBE0's_value_kJ_per_mol": -4.2}, "barrier": {"path": "One step, in the reactant's spin, in which one molecule of the co-reactant binds to the centre, and passes a hydrogen to the leaving ligand's donor atom. No other mechanism was searched, and one may be faster. Any complex of the two reactants isn't calculated here. Where a Lewis acid meets a base such as NH3 or H2O, the barrier from their complex can be higher by 100 kJ/mol or more.", "search": "It's the lowest found in 48 tries with the learned potential OrbMol-v2, refined in PBE0-D3(BJ). Only the potential's own saddle, which lies close by, was followed downhill to both sides.", "check_against_measurements": "This kind of step is unchecked, as the check had no such case. A check on 9 measured activation energies (of β-hydride elimination from alkyls of B, Al and Ga, and of the decay of SiH4, Si2H6 and GeH4) missed its marks, as only 5 gave a saddle in PBE0. With ωB97M-V added for such saddles, 9 of the same cases give one, and ωB97M-V is off by a mean of 10 kJ/mol (6.3%), and most on Si2H6, whose saddle lies under its products. Its changes between like molecules are 83% off, and too few are clear for a verdict.", "from_the_separate_reactants_to_the_saddle_without_tunnelling": {"enthalpy_at_298_K_kJ_per_mol": {"ωB97M-V": 115.9, "PBE0-D3(BJ)": 107.7, "r²SCAN-D4": 101.7, "ωB97M(2)": 120.1, "CCSD(T)": 122.5}, "agreement": "The 5 values agree on its sign. They span 21 kJ/mol, or 18% of ωB97M-V's.", "its_parts_kJ_per_mol": {"ωB97M-V electronic energy": 121.4, "spin–orbit shift": 0.0, "PBE0-D3(BJ) zero-point energy": 1.2, "heating to 298 K": -6.7}, "PBE0-D3(BJ)_entropy_at_298_K_J_per_mol_K": -168, "ωB97M-V_Gibbs_energy_at_1_bar_kJ_per_mol": {"298 K": 166, "500 K": 200, "700 K": 234}, "D3(BJ)_dispersion's_part_of_PBE0's_value_kJ_per_mol": -8.0}, "saddle_in_PBE0-D3(BJ)": {"imaginary_wavenumber_cm⁻¹": 1149, "breaking": [{"bond": "O–H", "length_Å": 1.16, "order": 0.44}, {"bond": "Si–H", "length_Å": 1.755, "order": 0.35}], "forming": [{"bond": "H–H", "length_Å": 1.088, "order": 0.32}, {"bond": "Si–O", "length_Å": 1.887, "order": 0.42}], "moving_hydrogen's_intrinsic_charge_e": 0.31, "centre's_intrinsic_charge_e": 1.19, "atoms_Å": "Si 0.000 0.000 0.000; H -0.389 -0.935 -1.099; H 0.660 1.333 0.931; C -3.427 -1.009 0.542; C -2.745 0.072 -0.282; N -1.563 0.637 0.349; C -1.859 1.626 1.369; C -2.095 3.018 0.805; H -2.757 -1.859 0.680; H -3.710 -0.643 1.531; H -4.334 -1.363 0.046; H -2.460 -0.346 -1.249; H -3.457 0.878 -0.495; H -2.738 1.308 1.941; H -1.035 1.665 2.083; H -2.889 3.015 0.055; H -1.186 3.395 0.331; H -2.381 3.718 1.593; C 0.267 -3.406 1.315; C 1.150 -2.446 0.534; N 0.990 -1.055 0.921; C 1.708 -0.689 2.127; C 3.179 -0.389 1.887; H -0.787 -3.188 1.132; H 0.441 -3.328 2.390; H 0.459 -4.440 1.020; H 2.201 -2.734 0.650; H 0.928 -2.541 -0.531; H 1.233 0.185 2.576; H 1.610 -1.494 2.864; H 3.688 -1.235 1.422; H 3.286 0.471 1.223; H 3.691 -0.166 2.826; O 0.990 1.117 -1.154; H 0.966 1.571 -0.086; H 0.425 1.586 -1.776"}}, "rates": {"method": "Transition-state theory for this one path, with no tunnelling or recrossing, for a free precursor molecule in 100 Pa of the co-reactant. It's capped where the step or its reverse would outrun the collisions of hard spheres 5 Å across. Where the two bind by over about 90 kJ/mol, most of the precursor can be held as their complex, and reacts more slowly than this. It's the forward rate alone, in the high-pressure limit, so a small molecule at a reactor's pressure can be far slower, and a surface far faster. The rates aren't checked against measurements, and an error of 10 kJ/mol changes one 8-fold at 300 °C. The methods share their entropies, whose error can be tenfold too, and isn't in the spread.", "200 °C": {"log10_of_the_rate_per_s": {"ωB97M-V": -11.6, "PBE0-D3(BJ)": -10.7, "r²SCAN-D4": -10.0, "ωB97M(2)": -12.1, "CCSD(T)": -12.3}, "spread_across_methods_in_powers_of_ten": 2.3, "in_ωB97M-V": {"set_by": "the saddle", "ΔH_kJ_per_mol": 115, "log10_of_the_prefactor_of_exp(−ΔH/RT)_per_s": 1.1}}, "300 °C": {"log10_of_the_rate_per_s": {"ωB97M-V": -9.3, "PBE0-D3(BJ)": -8.6, "r²SCAN-D4": -8.0, "ωB97M(2)": -9.7, "CCSD(T)": -9.9}, "spread_across_methods_in_powers_of_ten": 1.9, "in_ωB97M-V": {"set_by": "the saddle", "ΔH_kJ_per_mol": 115, "log10_of_the_prefactor_of_exp(−ΔH/RT)_per_s": 1.2}}, "400 °C": {"log10_of_the_rate_per_s": {"ωB97M-V": -7.7, "PBE0-D3(BJ)": -7.0, "r²SCAN-D4": -6.6, "ωB97M(2)": -8.0, "CCSD(T)": -8.2}, "spread_across_methods_in_powers_of_ten": 1.6, "in_ωB97M-V": {"set_by": "the saddle", "ΔH_kJ_per_mol": 116, "log10_of_the_prefactor_of_exp(−ΔH/RT)_per_s": 1.3}}}, "species": [{"species": "SiH2(NEt2)2", "name": "bis(diethylamino)silane (BDEAS)", "formula": "C8H22N2Si", "spin": "singlet", "starts_relaxed": {"by the learned potential": 52, "by DFT, until clearly higher": 2}, "in_PBE0-D3(BJ)": {"bonds_to_the_centre": [{"ligand": "H", "count": 2, "distances_Å": {"Si–H": 1.49}, "bond_order": 0.89, "relaxed_force_constant_N_per_m": 271, "ligand's_intrinsic_charge_e": -0.17}, {"ligand": "NEt2", "count": 2, "distances_Å": {"Si–N": 1.713}, "bond_order": 0.87, "relaxed_force_constant_N_per_m": 434, "ligand's_intrinsic_charge_e": -0.34}], "angles_degrees": {"H–Si–H": [111], "H–Si–N": [103, 113], "N–Si–N": [114]}, "centre's_charge_e": {"intrinsic": 1.03, "Bader": 2.95}, "dipole_moment_D": 1.05, "highest_filled_level_eV": -6.03, "orbital_gap_eV": 5.82, "zero_point_energy_kJ_per_mol": 778.3, "entropy_at_298_K_J_per_mol_K": 522, "strongest_harmonic_infrared_bands_[cm⁻¹,km/mol]": [[910, 231], [1062, 138], [1230, 157], [2179, 277], [3122, 179]], "atoms_Å": "Si 0.000 0.000 0.000; H 0.528 0.168 -1.383; H 0.442 1.119 0.882; C -3.096 -1.973 0.169; C -2.506 -0.857 -0.678; N -1.709 0.091 0.076; C -2.436 1.086 0.834; C -3.022 2.205 -0.013; H -2.301 -2.560 0.630; H -3.730 -1.576 0.965; H -3.709 -2.641 -0.441; H -1.877 -1.298 -1.458; H -3.308 -0.331 -1.210; H -3.237 0.604 1.408; H -1.754 1.517 1.572; H -3.709 1.821 -0.769; H -2.229 2.751 -0.527; H -3.578 2.910 0.610; C 0.701 -3.621 -0.845; C 1.429 -2.373 -0.369; N 0.629 -1.520 0.482; C 0.399 -1.985 1.835; C 1.604 -1.835 2.751; H -0.181 -3.351 -1.429; H 0.372 -4.241 -0.009; H 1.353 -4.233 -1.472; H 2.353 -2.665 0.146; H 1.744 -1.790 -1.237; H -0.444 -1.424 2.251; H 0.073 -3.033 1.825; H 2.460 -2.403 2.383; H 1.902 -0.787 2.821; H 1.374 -2.196 3.756"}}, {"species": "H2O", "name": "water", "formula": "H2O", "smiles": "O", "spin": "singlet"}, {"species": "SiH(NEt2)2(OH)", "name": "bis(diethylamino)(hydroxy)silane", "formula": "C8H22N2OSi", "spin": "singlet", "starts_relaxed": {"by the learned potential": 56, "by DFT, until clearly higher": 2}, "in_PBE0-D3(BJ)": {"bonds_to_the_centre": [{"ligand": "H", "count": 1, "distances_Å": {"Si–H": 1.489}, "bond_order": 0.84, "relaxed_force_constant_N_per_m": 271, "ligand's_intrinsic_charge_e": -0.2}, {"ligand": "NEt2", "count": 2, "distances_Å": {"Si–N": 1.705}, "bond_order": 0.84, "relaxed_force_constant_N_per_m": 448, "ligand's_intrinsic_charge_e": -0.35}, {"ligand": "OH", "count": 1, "distances_Å": {"Si–O": 1.654}, "bond_order": 0.76, "relaxed_force_constant_N_per_m": 441, "ligand's_intrinsic_charge_e": -0.46}], "angles_degrees": {"H–Si–N": [103, 114], "H–Si–O": [111], "N–Si–N": [113], "N–Si–O": [103, 114]}, "centre's_charge_e": {"intrinsic": 1.37, "Bader": 3.08}, "dipole_moment_D": 1.26, "highest_filled_level_eV": -6.04, "orbital_gap_eV": 5.81, "zero_point_energy_kJ_per_mol": 795.3, "entropy_at_298_K_J_per_mol_K": 546, "strongest_harmonic_infrared_bands_[cm⁻¹,km/mol]": [[1062, 160], [1229, 170], [2182, 144], [3048, 136], [3121, 150]], "atoms_Å": "Si 0.000 0.000 0.000; H 0.913 0.199 1.160; C -2.868 1.854 1.249; C -2.677 0.818 0.151; N -1.641 -0.155 0.436; C -2.004 -1.220 1.351; C -2.775 -2.353 0.694; H -3.102 1.386 2.208; H -3.688 2.534 1.003; H -1.960 2.446 1.373; H -2.430 1.324 -0.782; H -3.622 0.291 -0.026; H -2.585 -0.811 2.186; H -1.092 -1.627 1.801; H -3.685 -1.987 0.215; H -2.164 -2.838 -0.069; H -3.066 -3.105 1.431; C 1.491 -3.440 0.393; C 1.795 -2.109 -0.278; N 0.619 -1.408 -0.747; C -0.030 -1.947 -1.927; C 0.711 -1.661 -3.223; H 0.857 -3.290 1.270; H 0.973 -4.125 -0.281; H 2.413 -3.929 0.716; H 2.314 -1.463 0.434; H 2.497 -2.270 -1.106; H -1.035 -1.519 -1.984; H -0.173 -3.029 -1.818; H 1.723 -2.071 -3.208; H 0.188 -2.105 -4.073; H 0.783 -0.585 -3.393; O -0.010 1.331 -0.981; H 0.819 1.529 -1.413"}}, {"species": "H2", "name": "hydrogen", "formula": "H2", "smiles": "[H][H]", "spin": "singlet"}], "run_times": ["search over shapes, conformers and spins, with the learned potential OrbMol-v2, 4 runs (2 to 34 atoms): 10 to 227 s each on 4 vCPUs (AMD EPYC).", "PBE0-D3(BJ) relaxations and vibrations, in the DFT code, 2 runs (33 to 34 atoms): 89 to 128 s each on 16 vCPUs (AMD EPYC).", "single points in four functionals, with PBE0's charges and bond orders, in the DFT code, 3 runs (33 to 36 atoms): 88 to 111 s each on 16 vCPUs (AMD EPYC).", "PBE0-D3(BJ) relaxations and vibrations, in the DFT code, 2 runs (2 to 3 atoms): 3 to 7 s each on 4 vCPUs (AMD EPYC).", "single points in four functionals, with PBE0's charges and bond orders, in the DFT code, 2 runs (2 to 3 atoms): 10 to 13 s each on 4 vCPUs (AMD EPYC).", "CCSD(T) in a triple-zeta basis, and MP2 in a quadruple-zeta one, in the DFT code, 3 runs (33 to 36 atoms): 51 to 63 s each on one H200.", "CCSD(T) in a triple-zeta basis, and MP2 in a quadruple-zeta one, in the DFT code, 2 runs (2 to 3 atoms): 3 s each on 4 vCPUs (AMD EPYC).", "search for the saddle point, with the learned potential OrbMol-v2 (36 atoms): 912 s on 4 vCPUs (AMD EPYC).", "PBE0-D3(BJ) saddle search and vibrations, in the DFT code (36 atoms): 99 s on 16 vCPUs (AMD EPYC)."]}